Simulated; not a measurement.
{"formula": "Ca2In2S5", "space_group": "P-3m1", "property": "one free layer's structure and bands, and the energy to peel it off the crystal", "method": {"name": "r²SCAN+rVV10, with HSE06 for the gap that is marked so", "program": "dft", "known_error": "In our tests its exfoliation energies lay within the wide scatter of measurements for three crystals and 35% under the one measurement for a fourth, the gaps of 11 monolayers were on average a fifth narrower than tunnelling spectra give on a substrate (which itself narrows them), and the ionisation energies of three dichalcogenides were within 0.15 eV of the usual values on a substrate, so that with the narrow gaps their affinities came out 0.4 to 0.6 eV too large, while wide-gap BN's ionisation energy was 1.5 eV too small. Those tests were all without HSE06."}, "notes": ["The layer's values leave out spin–orbit coupling.", "The shortest contact between the crystal's layers is S–S.", "The layer was relaxed with about 14 Å of vacuum between its images, keeping its symmetry, and wasn't tested for distortions or unstable vibrations. Its cell is converged to about 0.3% by its stress, with any steps made between relaxations in fixed cells.", "The space group and the ground state are the bulk crystal's, as are the sizes of the errors in the later notes, though their warnings about the method hold for the layer too.", "The remaining notes are on the crystal's structure and ground state.", "The gap in r²SCAN+rVV10 is typically 20 to 30% too narrow, by our tests."], "caution": "Some of these results are doubtful; see the notes after them.", "values": {"exfoliation_energy_meV_per_Å2": 16.7, "exfoliation_energy_meV_per_atom": 26, "layer_band_gap_eV": 1.36, "layer_gap_is_direct": true, "layer_valence_top_at": "Γ", "layer_conduction_bottom_at": "Γ", "layer_band_gap_hse06_eV": 1.91, "layer_ionisation_energy_eV": 5.89, "layer_electron_affinity_eV": 4.54, "layer_magnetic_order": "none", "layer_thickness_between_outermost_nuclei_Å": 13.18, "layer_strain_when_freed_percent": -0.3, "layer_spacing_in_the_crystal_Å": 16.07, "shortest_contact_between_layers_Å": 3.76}, "structure": {"free_layer": {"layer_group_in_its_standard_setting": "p-3m1", "cell": {"a": 4.002, "b": 4.002, "gamma": 120.0}, "columns": ["element", "x", "y", "height_Å"], "atoms": [["Ca", 0.3333, 0.6667, -1.65], ["Ca", 0.6667, 0.3333, 1.65], ["In", 0.6667, 0.3333, -5.528], ["In", 0.3333, 0.6667, 5.528], ["S", 0.3333, 0.6667, -6.588], ["S", 0.6667, 0.3333, -3.161], ["S", 0.0, 0.0, 0.0], ["S", 0.3333, 0.6667, 3.161], ["S", 0.6667, 0.3333, 6.588]], "relaxed_in": "r²SCAN+rVV10"}, "bulk_crystal": {"cell": {"a": 4.014, "c": 16.074}, "sites": [["Ca", "2d", "1/3", "2/3", 0.1024], ["In", "2d", "1/3", "2/3", 0.6567], ["S", "1a", 0, 0, 0], ["S", "2d", "1/3", "2/3", 0.4081], ["S", "2d", "1/3", "2/3", 0.8041]], "relaxed_in": "r²SCAN+rVV10", "starting_structure": "a calculated one, made by putting other elements into a structure from the Materials Project or the Crystallography Open Database and relaxing it with the learned potential PET-OMat"}}, "ground_state": {"method": "r²SCAN+rVV10", "program": "dft", "energy_above_hull_meV_per_atom": 40, "magnetic_order": "none"}, "notes_on_the_results": {"notes": ["Where the edges lie is less sure than the gap, since other valleys may come close.", "In HSE06, by the DFT code, at the same positions and without spin–orbit coupling, the layer's gap is 1.91 eV, direct or nearly so. The crystal's gap in HSE06 is 1.67 eV."]}, "run_times": {"this_property": ["r²SCAN+rVV10 single point, 6 runs (9 atoms): from 8 s (36 k-points, cell with vacuum) to 17 s (72 k-points) on 4 vCPUs (AMD EPYC), summing to 73 s.", "r²SCAN+rVV10 relaxation in a fixed cell, 3 runs (9 atoms, 36 k-points, cell with vacuum): from 15 s (4 steps) to 18 s (5 steps) on 4 vCPUs (AMD EPYC), summing to 49 s.", "r²SCAN+rVV10 single point with band energies, 2 runs (9 atoms, 36 k-points, cell with vacuum): 12 s (bands at 8 k-points) and 21 s (bands at 32 k-points) on 4 vCPUs (AMD EPYC).", "HSE06 single point with band energies (9 atoms, 49 k-points, bands at 1 k-point, cell with vacuum): 24 s on 16 vCPUs (AMD EPYC).", "HSE06 single point (9 atoms, 98 k-points): 9 s on 16 vCPUs (AMD EPYC 9R45).", "Together these used 19 vCPU-minutes."]}}